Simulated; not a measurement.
{"formula": "CrAu4Zn3", "space_group": "R-3m", "property": "magnetic ground state among collinear orders", "method": {"name": "r²SCAN", "program": "dft", "known_error": "On metals of V to Ni other than oxides and halides in our tests, it told rightly whether a magnet has a net moment or is an antiferromagnet in 82 of 96, made strong magnets' net moments 14% too large on average, and gave moments to 13 of 22 that have no magnetic order. Its competing phases and elements may have used any of our builds. Put on one zero, their energies agreed within 0.13 meV per atom in nine of ten, but about one magnetic run in fifty ended in another state."}, "notes": ["The moments are spins alone, and a site's is that within a sphere whose radius is about 0.4 of its atom's shortest bond.", "The values with spin–orbit coupling rest on a further run, with no atom moved and the spins started along c. All the others leave it out.", "r²SCAN puts the magnetic metals Cr, Fe and Co too low in energy beside many of their compounds, so one that has been made can seem unstable, most of all where that element is among its competing phases.", "Plain r²SCAN's moments in the antiferromagnetic metals that we tested were about right where the measured ones are large, but 1 to 2 μB too high where those are about 2 μB or less. Plain r²SCAN also gives moments, small or large, to many metals that have no magnetic order."], "caution": "Some of these results are doubtful; see the notes after them.", "structure": {"cell": {"a": 4.47, "c": 22.045}, "sites": [["Cr", "3a", 0, 0, 0], ["Au", "6c", 0, 0, 0.1278], ["Au", "6c", 0, 0, 0.3792], ["Zn", "3b", 0, 0, 0.5], ["Zn", "6c", 0, 0, 0.2541]], "relaxed_in": "r²SCAN", "starting_structure": "a calculated one from the Alexandria database"}, "values": {"magnetic_order": "antiferromagnetic", "kind_of_order_is_decided_in_this_method": true, "net_moment_μB_per_formula_unit": 0.0, "site_moments_μB": {"Cr": [3.72, -3.72]}, "with_spin_orbit": {"sizes_of_spin_moments_μB": {"Cr": 3.7}}, "without_it_on_the_same_k_points": {"sizes_of_spin_moments_μB": {"Cr": 3.72}}, "list_of_orders": [{"order": "parallel spins", "energy_meV_per_magnetic_atom": 0}, {"order": "the ground state's order (spins opposed in 2/3 of the Cr–Cr pairs at 4.47 Å and 2/3 at 7.78 Å)", "energy_meV_per_magnetic_atom": 8.6}, {"order": "spins opposed in 2/3 of the Cr–Cr pairs at 4.47 Å and 1/3 at 7.78 Å", "energy_meV_per_magnetic_atom": 16.3}, {"order": "spins opposed in 1/3 of the Cr–Cr pairs at 4.47 Å and 1/6 at 7.78 Å", "energy_meV_per_magnetic_atom": 29}]}, "ground_state": {"method": "r²SCAN", "program": "dft", "energy_above_hull_meV_per_atom": 27}, "notes_on_the_results": {"notes": ["By their coarse meshes of k-points, the list's energies can be several meV off.", "Spins are opposed in 2/3 of the Cr–Cr pairs at 4.47 Å. The spins form alternating (012) layers, 3.7 Å apart.", "This is the lowest state found from five collinear starts. The list's distances and energies, per Cr, are from rougher runs with fewer k-points, on the structure relaxed from parallel spins. With the two compared states relaxed and with the full k-points, this state lies 4.7 meV per Cr below parallel spins. The list leaves out further states, from +65 up.", "In its magnetic order, a distortion strains the crystal by up to 2.4%, which is averaged out in the structure that is given."]}}